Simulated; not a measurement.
{"formula": "CoSb3", "space_group": "Im-3", "property": "relaxed structure and ground state", "method": {"name": "PBE", "program": "VASP 6.6.1", "in_general": "The crystal is relaxed with density functional theory in VASP, a plane-wave PAW code, using PBE, a GGA functional, with spin. DFT starts from a learned potential's guess (PET-MAD or PET-OMat) where that lies near the starting structure, and from the starting structure too where the guess goes far. A few collinear magnetic orders are tried wherever a moment survives, and the relaxation keeps the starting symmetry unless such an order lowers it. All this is at 0 K, for perfectly ordered crystals, without zero-point energy, spin–orbit coupling, a Hubbard U or long-range dispersion forces. VASP gives the energies, forces and stresses, and our own optimiser moves the atoms and the cell, with the stress corrected for the finite cutoff."}, "structure": {"cell": {"a": 9.119}, "sites": [["Co", "8c", 0.25, 0.25, 0.25], ["Sb", "24g", 0, 0.1592, 0.3336]], "relaxed_in": "PBE", "starting_structure": "a measured one from the Crystallography Open Database", "before_relaxation": {"space_group": "Im-3", "cell": {"a": 9.035}, "sites": [["Co", "8c", 0.25, 0.25, 0.25], ["Sb", "24g", 0, 0.1602, 0.3351]]}}, "values": {"volume_Å3_per_atom": 23.7, "density_g_per_cm3": 7.43, "formation_energy_eV_per_atom": -0.169, "band_gap_eV": 0.15, "least_direct_gap_eV": 0.15, "magnetic_order": "none"}, "measured": ["Measured at an unlisted temperature: a = 9.035 Å (Acta Chemica Scandinavica A 28, 99, 1974; COD 9015513). The relaxed volume is 2.8% larger. In the measured cell, the relaxed fractional coordinates put every atom within 0.02 Å of its measured place."], "notes_on_the_results": {"notes": ["Relaxed CoSb₃: space group Im-3, 16 atoms in the primitive cell, 23.70 Å³ per atom, 7.43 g/cm³", "Neighbours: Co has 6 Sb at 2.54 Å [octahedron, angles 86 to 94°]. Sb has 2 Co at 2.54 Å (127° apart) and 2 Sb at 2.90 and 3.03 Å.", "Formation energy: −0.169 eV per atom, from ferromagnetic hcp Co (space group P6_3/mmc) and rhombohedral Sb (space group R-3m).", "Magnetism: no moments survive from a start with parallel spins.", "Band gap (PBE): 0.15 eV, direct, at Γ."]}, "run_times": {"this_calculation": ["VASP, PBE single point, 2 runs (16 atoms): 70 s (4×4×4 k-mesh) and 1.8 min (3×3×3 k-mesh, spin-polarised, light settings) on 32 vCPUs (AMD EPYC).", "The learned potential PET-OMat, finite-difference Hessian to precondition DFT's relaxation (16 atoms): 12 s on 4 vCPUs (AMD EPYC).", "VASP, PBE relaxation (16 atoms, 3×3×3 k-mesh, 2 steps): 97 s on 32 vCPUs (AMD EPYC).", "VASP, PBE single point with band energies (16 atoms, 4×4×4 k-mesh, bands at 42 k-points): 6.2 min on 32 vCPUs (Intel Xeon).", "Together these used 5.8 vCPU-hours."]}}